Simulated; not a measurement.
{"formula": "Ag6SiO4(SeO4)", "space_group": "I4_1/amd", "property": "vacancy", "of": {"defect": "Si vacancy", "charge": 0}, "method": {"name": "r²SCAN supercell, relaxed in a fixed cell", "program": "dft", "known_error": "In 25 pure metals the vacancy's energy was 0.3 eV from the measured one on average and up to 1.1 eV off; no alloy or metallic compound was checked, and of magnetic compounds only two oxides, whose O vacancies were 0.3 and 0.9 eV too high."}, "notes": ["It is in a supercell of 64 atoms that repeats every 9.9 Å.", "In the compound the chemical potential of Si is at most its element's, and wherever it is lower, the vacancy costs less by as much.", "The remaining notes are on the crystal's structure and ground state.", "r²SCAN puts Cu's and Ag's filled d levels too high, so such a compound's gap is typically 0.8 to 1.5 eV too narrow, and can close."], "structure": {"origin_choice": 2, "cell": {"a": 7.024, "c": 18.122}, "sites": [["Ag", "8e", 0, 0.25, 0.111], ["Ag", "16f", 0.2022, 0, 0], ["Si", "4a", 0, 0.75, 0.125], ["Se", "4b", 0, 0.25, 0.375], ["O", "16h", 0, 0.057, 0.4268], ["O", "16h", 0, 0.0577, 0.8231]], "relaxed_in": "r²SCAN", "starting_structure": "a guess, made by putting other elements into another crystal's structure, and relaxing or resizing it with learned potentials"}, "values": {"formation_energy_with_its_atom_put_in_its_element_eV": 11.92, "the_same_with_no_atom_moved_eV": 14.63, "element_as": "Si (space group Fd-3m)", "change_of_net_moment_muB": 0.0}, "ground_state": {"method": "r²SCAN", "program": "dft", "energy_above_hull_meV_per_atom": 0, "magnetic_order": "none"}, "notes_on_the_results": {"notes": ["Relaxing moves the nearest atoms: 4 O by between 1.19 Å inwards and 0.54 Å outwards. That counts only the distance from the site, and the whole move is up to 1.64 Å. The distances that shorten by 0.4 Å or more, to under 3.6 Å, are 2 O–O from 2.68 to 1.41 Å, 1 Ag–Ag from 3.51 to 3.11 Å, 2 Ag–O from 3.53 to 2.97 Å, 2 Ag–O from 4.68 to 3.14 Å and 1 O–O from 3.68 to 3.24 Å.", "A learned potential (PET-OMat) gave DFT its first guess. It also pushed the atoms around this vacancy to look for other minima, and the lowest that it reached in that way led DFT to the form that counts. Such a search can miss a still lower one. Also relaxed: the same site from its first guess, 0.58 eV higher (its largest move is O's 0.37 Å). That comparison is only on the relaxation's coarser k-points."]}, "run_times": {"this_property": ["The learned potential PET-OMat, relaxations of a supercell with a vacancy (63 atoms, 1 defect position): 2.3 min on 16 vCPUs (AMD EPYC).", "r²SCAN relaxation in a fixed cell, 6 runs (16 k-points): from 29 s (63 atoms, 6 steps) to 1.8 min (64 atoms, 5 steps) on 16 vCPUs, summing to 6.7 min.", "r²SCAN single point, 13 runs: from 21 s (63 atoms, 16 k-points, spin-polarised) to 7.2 min (63 atoms, 180 k-points) on 16 vCPUs, summing to 19 min.", "r²SCAN single point (32 atoms, 32 k-points): 26 s on 4 vCPUs (Intel Xeon).", "Together these used 7.4 vCPU-hours.", "Its runs, timed or not, include those on the perfect crystal, but not any shared ones behind its element's energy."]}}